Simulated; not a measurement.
{"formula": "BaZnOTe", "space_group": "P6_3mc", "property": "piezoelectric response", "method": {"name": "r²SCAN+rVV10, from the Berry phases and stresses of strained cells, the Born charges and the vibrations at Γ, at 0 K, with the response to a field in r²SCAN", "program": "dft", "known_error": "In our tests of r²SCAN on three crystals like wurtzite, d₃₃ was 2 to 20% from the measured one, and a soft crystal's coefficients, or those whose electrons' and atoms' parts largely cancel, can be much further off."}, "notes": ["The coefficients are the independent ones of one domain, in Voigt's notation, with x along a and y in the plane of a and b. e is for a held strain, and d for a free crystal. Both change sign in the inverted crystal.", "The values leave out spin–orbit coupling.", "The remaining notes are on the crystal's structure and ground state.", "The gap of an oxide of Zn, Cd, In or tetravalent Sn in r²SCAN+rVV10 is often half the real one.", "With spin–orbit coupling a gap in r²SCAN+rVV10 is usually too narrow, so it needn't be nearer the real one than the gap without."], "values": {"largest_longitudinal_e_C_per_m2": 0.33, "largest_longitudinal_d_pC_per_N": 8.0, "largest_shear_d_pC_per_N": 9.8, "size_of_hydrostatic_d_pC_per_N": 1.8, "largest_longitudinal_g_mV_m_per_N": 92.8, "largest_thickness_coupling_k2_percent": 2.0, "largest_shear_thickness_coupling_k2_percent": 2.6, "largest_clamped_film_e31f_C_per_m2": 0.34, "largest_harvesting_figure_GPa": 1.4, "e_C_per_m2": {"e15": -0.12, "e31": -0.18, "e33": 0.33}, "d_pC_per_N": {"d15": -5.7, "d31": -3.1, "d33": 8.0}, "elastic_constants_GPa": {"C11": 89.3, "C12": 51.3, "C13": 31.4, "C33": 65.5, "C44": 21.2}}, "structure": {"cell": {"a": 4.306, "c": 12.624}, "sites": [["Ba", "2b", "1/3", "2/3", 0], ["Zn", "2b", "1/3", "2/3", 0.3008], ["O", "2b", "1/3", "2/3", 0.4503], ["Te", "2a", 0, 0, 0.2207]], "relaxed_in": "r²SCAN+rVV10", "starting_structure": "a calculated one from the Open Quantum Materials Database"}, "ground_state": {"method": "r²SCAN+rVV10", "program": "dft", "energy_above_hull_meV_per_atom": 48, "magnetic_order": "none"}, "notes_on_the_results": {"notes": ["The longitudinal e is largest in size along c, at +0.33 C/m². Of that, −0.35 comes from the electrons with the atoms held, and +0.68 from the atoms' shifts, to which the vibration at 525 cm⁻¹ (85% O and 15% Zn, by kinetic energy) gives +0.66.", "A plate's most nearly longitudinal thickness vibration has a coupling k² of up to 2.0%, with the plate's normal along c. Along it, the static permittivity with the cell held is 9.3, and the stiffness against stretching is 66 GPa. A shear thickness vibration's k² is up to 2.6%, with the normal along any direction 29° from c. Its motion is along (x, y, z) = (0.83, 0.00, −0.56) if the normal lies between x and z, with an e of 0.23 C/m² in size and a stiffness at zero field of 22.1 GPa. The static permittivity along that normal is 10.2.", "In a film that its substrate holds in the plane, the transverse coefficient e₃₁,f, which is the charge on its faces for a stretch in the plane, is up to 0.34 C/m² in size, with the film's normal along c. With that normal, e₃₁,f is −0.34 C/m² for any stretch in the plane. Of the −0.34, +0.43 comes from the electrons with the atoms held, and −0.77 from the atoms' shifts, to which the vibration at 96 cm⁻¹ (53% Ba and 46% Te, by kinetic energy) gives −0.42. The harvesting figure e₃₁,f²/ε is up to 1.4 GPa, with the normal along c, where the film's relative permittivity is 9.5.", "In size, the largest longitudinal d is 8.0 pC/N, along c. The largest voltage coefficient g of a plate with electrodes on its faces, which is d over the free crystal's permittivity, both along its normal, is 92.8 mV m/N, along c. The largest shear coefficient of any cut is 9.8 pC/N in size, with the field along any direction 32° from c, and the shear in a plane that contains the field. The hydrostatic coefficient, which is the polarisation that an equal pressure on all sides gives, is 1.8 pC/N in size. For a field along the polar axis, in whichever sense gives the larger result, the least of the three principal strain coefficients is −3.1 pC/N.", "The remaining notes are on the crystal's structure and ground state.", "The crystal's relaxation began in space group Cmc2_1 with 8 atoms in the primitive cell, and ended within 0.03 Å of the higher symmetry of space group P6_3mc.", "Another structure of this formula, one from Alexandria in space group P6_3mc too but with its atoms arranged differently, lies 14 meV per atom below the crystal."]}, "run_times": {"this_property": ["r²SCAN+rVV10 finite-difference Γ-point phonons with their ground state (8 atoms, 96 k-points): 52 s on 16 vCPUs (Intel Xeon).", "r²SCAN DFPT permittivity and Born charges with their ground state (8 atoms, 96 k-points, 400-point k-mesh for the density and further k-points of its own for the field's response): 63 s on 16 vCPUs (Intel Xeon).", "r²SCAN+rVV10 single point with Berry-phase polarisation, 7 runs (8 atoms, 72 k-points): 11 to 20 s each on 4 vCPUs, summing to 96 s.", "Together these used 37 vCPU-minutes."]}}